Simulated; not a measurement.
{"formula": "Ag2HgGeTe2Se2", "space_group": "C2", "property": "Raman spectrum", "method": {"name": "harmonic modes at Γ, from force constants by displacements in r²SCAN+rVV10, and Born charges and Raman tensors by perturbation theory in r²SCAN, with Placzek's formula for a powder's areas at 532 nm and 300 K, off resonance", "program": "The DFT code, with our own scripts for the modes, their symmetries and their areas", "known_error": "In our tests on 40 insulators, half of 110 measured Raman lines were met within 1.4%, and nine in ten within 7%."}, "notes": ["Strongest means of largest area. Widths aren't calculated, and a narrow line may stand taller.", "Only a few kinds of bond are examined in naming a mode's motion, so it may also stretch others.", "Stability away from Γ wasn't calculated.", "The values leave out spin–orbit coupling.", "The remaining notes are on the crystal's structure and ground state.", "The ground state's two gaps alone don't show whether spin–orbit coupling has inverted the bands.", "r²SCAN+rVV10 puts Cu's and Ag's filled d levels too high, so such a compound's gap is typically 0.6 to 1.1 eV too narrow, and can close."], "caution": "Some of these results are doubtful; see the notes after them.", "values": {"lines_allowed_by_symmetry": 21, "strongest_line_cm-1": null, "strongest_line_percent_of_area": null, "strongest_line_efficiency_1e-9_per_cm_per_sr": null, "total_efficiency_1e-9_per_cm_per_sr": null, "lines": [{"frequency_cm-1": 18, "symmetry": "B", "area_percent_of_strongest": null, "kinetic_energy_and_motion": "Hg 48%, Ag 26%, Te 18%"}, {"frequency_cm-1": 24, "symmetry": "A", "area_percent_of_strongest": null, "kinetic_energy_and_motion": "Ag 43%, Hg 36%, Te 18%"}, {"frequency_cm-1": 35, "symmetry": "A", "area_percent_of_strongest": null, "kinetic_energy_and_motion": "Ag 60%, Se 23%"}, {"frequency_cm-1": 39, "symmetry": "B", "area_percent_of_strongest": null, "kinetic_energy_and_motion": "Hg 51%, Te 22%"}, {"frequency_cm-1": 53, "symmetry": "B", "area_percent_of_strongest": null, "kinetic_energy_and_motion": "Ag 63%, Se 18%"}, {"frequency_cm-1": 56, "symmetry": "A", "area_percent_of_strongest": null, "kinetic_energy_and_motion": "Ag 61%, Te 18%"}, {"frequency_cm-1": 92, "symmetry": "A", "area_percent_of_strongest": null, "kinetic_energy_and_motion": "Ag 36%, Te 25%, Hg 25%"}, {"frequency_cm-1": 96, "symmetry": "B", "area_percent_of_strongest": null, "kinetic_energy_and_motion": "Ag 47%, Te 20%"}, {"frequency_cm-1": 104, "symmetry": "B", "area_percent_of_strongest": null, "kinetic_energy_and_motion": "Ag 37%, Se 24%, Hg 15%"}, {"frequency_cm-1": 126, "symmetry": "A", "area_percent_of_strongest": null, "kinetic_energy_and_motion": "Te 78%"}, {"frequency_cm-1": 129, "symmetry": "B", "area_percent_of_strongest": null, "kinetic_energy_and_motion": "Te 67%"}, {"frequency_cm-1": 137, "symmetry": "A", "area_percent_of_strongest": null, "kinetic_energy_and_motion": "Te 58%, Ag 22%"}, {"frequency_cm-1": 143, "symmetry": "B", "area_percent_of_strongest": null, "kinetic_energy_and_motion": "Te 59%, Hg 23%"}, {"frequency_cm-1": 149, "symmetry": "B", "area_percent_of_strongest": null, "kinetic_energy_and_motion": "Se 78%, Ag 17%"}, {"frequency_cm-1": 152, "symmetry": "A", "area_percent_of_strongest": null, "kinetic_energy_and_motion": "Se 62%, Te 28%"}, {"frequency_cm-1": 161, "symmetry": "B", "area_percent_of_strongest": null, "kinetic_energy_and_motion": "Se 54%, Ag 36%"}, {"frequency_cm-1": 165, "symmetry": "A", "area_percent_of_strongest": null, "kinetic_energy_and_motion": "Se 61%, Te 27%"}, {"frequency_cm-1": 179, "symmetry": "A", "area_percent_of_strongest": null, "kinetic_energy_and_motion": "Se 60%, Ag 32%"}, {"frequency_cm-1": 212, "symmetry": "B", "area_percent_of_strongest": null, "kinetic_energy_and_motion": "Ge 71%, Te 25%"}, {"frequency_cm-1": 234, "symmetry": "A", "area_percent_of_strongest": null, "kinetic_energy_and_motion": "Ge 58%, Se 37%; stretches Ge–Se"}, {"frequency_cm-1": 266, "symmetry": "B", "area_percent_of_strongest": null, "kinetic_energy_and_motion": "Ge 62%, Se 37%; stretches Ge–Se"}], "optical_modes_by_where_symmetry_allows_them": {"Raman and infrared": "10A + 11B"}, "mean_electronic_permittivity": null}, "structure": {"cell": {"a": 13.499, "b": 6.108, "c": 6.079, "beta": 115.28}, "sites": [["Ag", "4c", 0.2451, 0, 0.2891], ["Hg", "2a", 0, 0.4065, 0], ["Ge", "2b", 0, 0.9214, 0.5], ["Te", "4c", 0.1357, 0.1824, 0.8364], ["Se", "4c", 0.1112, 0.7208, 0.3556]], "relaxed_in": "r²SCAN+rVV10", "starting_structure": "a calculated one from the Open Quantum Materials Database"}, "ground_state": {"method": "r²SCAN+rVV10", "program": "dft", "energy_above_hull_meV_per_atom": 32, "magnetic_order": "none"}, "notes_on_the_results": {"notes": ["In r²SCAN+rVV10 the crystal has almost no gap, so any laser would be in resonance.", "In r²SCAN+rVV10 the least direct gap is only 0.23 eV, under our limit of 0.3 eV, below which the response to a field may not be converged.", "In r²SCAN+rVV10 the least direct gap is only 0.23 eV, under our limit of 0.7 eV, below which a response of third order depends strongly on the gap, and may not be converged. So the lines' areas, the permittivity and any longitudinal frequency are unsettled, and nothing that rests on them counts as a value.", "Its lines under 50 cm⁻¹ aren't counted among the strongest, in the shares or in the efficiencies. They lie close to the laser's own line, and their areas go nearly as the inverse square of an unsure frequency. As calculated, and in percent of the strongest line above 50 cm⁻¹, those areas are 317 at 18, 239 at 24, 43 at 35 and 6 at 39 cm⁻¹.", "By the unsettled areas, the line of largest area above 50 cm⁻¹, at 165 cm⁻¹ and of symmetry A, has an efficiency of 81262 × 10⁻⁹ per cm and steradian, and 39% of the area of all the transverse lines above 50 cm⁻¹. Together, they have 210638 × 10⁻⁹ per cm and steradian.", "In the vibration at 165 cm⁻¹, with the largest move of an atom taken as 0.1 Å, the first-order changes of length include +0.05 Å for Ge–Se (2.38 Å long), −0.09 to −0.04 Å for Ag–Se (2.58 to 2.64 Å long, and changing most at 2.64), +0.09 Å for Ge–Te (2.62 Å long), −0.03 to −0.01 Å for Ag–Te (2.74 to 2.83 Å long, and changing most at 2.83) and +0.03 Å for Hg–Se (2.80 Å long).", "With a least direct gap of only 0.23 eV in r²SCAN+rVV10, the Raman strengths are rough, and in our test a gap of 1.2 eV gave ZnO the wrong strongest line. They grow fast as a gap narrows, so any error in the gap shows in them, and a laser of 2.33 eV that is near the real gap, or above it, gives other strengths, by resonance.", "The lowest frequency is too near zero to tell whether the crystal would distort, since for such a vibration a real one under 20 cm⁻¹ can't be told from an imaginary one.", "Polar modes are given at their transverse frequencies, with only the Raman area that is scattered within about 15 cm⁻¹ of those. Their longitudinal and oblique waves scatter at other frequencies, up to 274 cm⁻¹, and are left out of the lines, the total and the shares.", "The remaining notes are on the crystal's structure and ground state.", "The crystal's relaxation moved far from the starting structure."]}, "run_times": {"this_property": ["r²SCAN+rVV10 finite-difference Γ-point phonons with their ground state, 2 runs (8 atoms): 4.4 min (200 k-points) and 14 min (720 k-points) on 16 vCPUs (AMD EPYC).", "r²SCAN DFPT permittivity and Born charges with their ground state (8 atoms, 200 k-points, 10×10×10 k-mesh for the density and further k-points of its own for the field's response): 3.3 min on 16 vCPUs (AMD EPYC).", "r²SCAN DFPT Raman tensors and χ⁽²⁾ with their ground state (8 atoms, 4×4×4 k-mesh, 7×7×7 k-mesh for the density and further k-points of its own for the field's response): 36 min on 16 vCPUs (AMD EPYC).", "Together these used 16 vCPU-hours."]}}